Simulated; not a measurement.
{"formula": "LaNiBi", "space_group": "F-43m", "property": "surface energy and band edges", "of": {"face": "(1 1 0)", "termination": "LaNiBi, with LaNiBi at 2.37 Å beneath it as cut"}, "method": {"name": "r²SCAN on a slab, with HSE06 for the band edges that are marked so", "program": "dft", "known_error": "In our tests on ten faces, ionisation energies were on average 0.4 eV off in HSE06 and 0.8 in r²SCAN, and up to 1.1 and 1.7 too low (MgO), and seven faces' affinities 0.3 and 0.4 eV off on average, and up to 0.9 and 1.2; the surface energy is untested."}, "notes": ["The slab has no spin, so any moment that Ni would take up at the face is left out.", "The cut breaks 12.6 La–Bi (3.35 Å), 6.3 La–Ni (2.90 Å) and 6.3 Ni–Bi (2.90 Å) bonds per nm², for the two new faces together.", "The slab is bare and stoichiometric. A learned potential (PET-OMat) chose its cut and starting positions, from which r²SCAN relaxed it, with its middle held. A reconstruction may have been missed.", "The remaining notes are on the crystal's structure and ground state.", "Without spin–orbit coupling, the gap in r²SCAN of a compound of Pb, Bi or Po can be far wider than the real one, as it is in PbTe and Bi₂Te₃.", "With spin–orbit coupling a gap in r²SCAN is usually too narrow, so it needn't be nearer the real one than the gap without."], "caution": "The crystal's structure or ground state is in some doubt; see the notes after the results.", "structure": {"cell": {"a": 6.705}, "sites": [["La", "4a", 0, 0, 0], ["Ni", "4c", 0.25, 0.25, 0.25], ["Bi", "4b", 0.5, 0.5, 0.5]], "relaxed_in": "r²SCAN", "starting_structure": "a calculated one from the Open Quantum Materials Database", "slab": {"atoms": 30, "thickness_A": 23.7, "surface_cell": {"a": 4.74, "b": 6.71, "gamma": 90.0}}}, "values": {"surface_energy_J_per_m2": 0.95, "ionisation_energy_eV": 3.47, "electron_affinity_eV": 2.97, "ionisation_energy_hse06_eV": 3.52, "electron_affinity_hse06_eV": 2.96, "gap_at_face_eV": 0.5, "tensile_surface_stress_averaged_over_directions_N_per_m": 1.0, "outer_atoms_move_out_from_slab_middle_A": {"La": -0.02, "Ni": -0.35, "Bi": 0.12}}, "ground_state": {"method": "r²SCAN", "program": "dft", "energy_above_hull_meV_per_atom": 115, "magnetic_order": "none"}, "notes_on_the_results": {"notes": ["The values leave out spin–orbit coupling, which takes the crystal's gap from 0.50 to 0.39 eV, and can move both band edges.", "The remaining notes are on the crystal's structure and ground state.", "Learned potentials relaxed some other structures of this formula and put them higher, and DFT didn't calculate them, so one may still be lower."]}, "run_times": {"this_property": ["The learned potential PET-OMat, first guess at the structure, which DFT may not use (3 atoms): 10 s on 4 vCPUs (Intel Xeon).", "The learned potential PET-OMat, screening and relaxations of candidate slabs, 3 runs (at most 128 atoms): from 22 s (1 face) to 78 s (8 faces) on 16 vCPUs, summing to 2.1 min.", "r²SCAN single point, 18 runs: from 13 s (3 atoms, 324 k-points) to 4.6 min (6 atoms, 1,428 k-points) on 4 vCPUs (Intel Xeon), summing to 22 min.", "r²SCAN single point, 8 runs (cell with vacuum): from 31 s (18 atoms, 144 k-points) to 4.1 min (36 atoms, 84 k-points) on 16 vCPUs (Intel Xeon), summing to 11 min.", "r²SCAN relaxation in a fixed cell, 8 runs (cell with vacuum): from 22 s (15 atoms, 25 k-points, 5 steps) to 1.9 min (42 atoms, 16 k-points, 3 steps) on 16 vCPUs (Intel Xeon), summing to 6.9 min.", "r²SCAN relaxation in a fixed cell (12 atoms, 25 k-points, cell with vacuum, 5 steps): 55 s on 4 vCPUs (Intel Xeon).", "r²SCAN single point with band energies, 3 runs (cell with vacuum): from 61 s (21 atoms, 36 k-points, bands at 28 k-points) to 2.2 min (42 atoms, 25 k-points, bands at 16 k-points) on 16 vCPUs (Intel Xeon), summing to 4.3 min.", "r²SCAN single point with band energies (3 atoms, 6×6×6 k-mesh, bands at 1 k-point): 6 s on 4 vCPUs (Intel Xeon).", "HSE06 single point with band energies (3 atoms, 6×6×6 k-mesh, bands at 4 k-points): 19 s on 16 vCPUs (AMD EPYC).", "HSE06 single point, 4 runs (cell with vacuum): from 40 s (12 atoms, 25 k-points) to 2.7 min (30 atoms, 9 k-points) on 16 vCPUs (Intel Xeon), summing to 7.1 min.", "Together these used 10 vCPU-hours.", "These runs were for 5 cuts of its faces together."]}}